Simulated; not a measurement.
{"series": "Guests making the same hops into vacancies of amorphous W₃₉Si₂₃N₃₈, in which only the guest changes", "guest": "Bi", "host": "amorphous W₃₉Si₂₃N₃₈", "what": "One Bi atom on a site of W, hopping into a vacancy of that site's element beside it. A real glass needn't diffuse by vacancies, which can close up, above all when it's warm.", "method": "Plane-wave PAW DFT in our DFT code, in neutral cells at the host's own lattice, with a Gaussian smearing of 0.1 eV and no vibrational terms. r²SCAN relaxed the atoms to about 0.025 eV/Å, and ran climbing-image elastic bands to 0.06, at the one k-point (¼, ¼, ¼) and without the program's default test that a top has only one unstable direction. Its energies are single points with a search for lower electronic states, on a shifted 2×2×2 mesh, with a smooth cutoff centred on 510 eV, and are extrapolated to no smearing. PBEsol and RPBE have the same structures, scaled to the host's volume in that functional, with no relaxation or search of their own, so a very low barrier can come out negative. They start from r²SCAN's state, or for a foreign guest from V to Ni afresh, with a moment on it.", "search": "The learned potential PET-MAD-S 1.6 tried 24 random vacancies, each with up to three of its nearest like atoms. 21 stayed open at both ends of a hop with a barrier, and each took its easiest such hop. r²SCAN ran 12 of them for the host's own atom, and these are among those that it confirmed. So they aren't a fair sample of all its sites, and probably favour that atom over a guest. A guest starts from that atom's band. The potential also relaxed three bowed paths for it, and r²SCAN ran the lowest that went another way, if that was about as low. Other neighbours' hops, and the vacancy's way back round the guest, weren't tried.", "definitions": "The substitution energy is that of exchanging a host atom for the guest, with both elements as reservoirs. It and the binding count from any lower state to which the host relaxed once its atom was put back (host_settled_by_eV). A vacancy's formation energy is against its own element too. The binding is positive where the guest makes the vacancy cheaper to form. The barrier is the path's top over its start. The activation over the host's own atom is the guest's barrier, less that atom's on the same hop and less the binding. An element's reference is its crystal, relaxed in each functional: rhombohedral Bi; body-centred cubic W. A rate is (kT/h) exp(−barrier/kT), with that prefactor assumed, for a guest that is already at the start. It ignores the hop back, and so is no rate of diffusion. Neighbours lie within 0.45 Å of the sum of the two covalent radii. Charges and volumes are Bader's, and are null where the program warned of unstable basins at or beside the guest, and for Be, whose charges proved erratic. Moments are Hirshfeld's, and in a host that is otherwise no magnet a small one on the cell alone may be an artefact. atoms_near lists those within 3.6 Å of the guest, by their x, y and z from it in Å. band is at the one k-point, and gives each image's distance of the guest from its start in Å, and its energy in eV. Of the other bands, an unfinished one was usually stopped as too high, so its top is no saddle, and one to no well ends under 0.05 eV below its top. band's_warnings are the program's own codes. estimated_change_at_a_relaxed_volume_eV comes from the pressures and the bulk modulus, and isn't included in any value.", "lab_check": "This sort of host hasn't been checked. In metallic glasses, changes between guests in the main method's mean activation over the host's own atom missed those in measured activation energies of diffusion by 105% of their size.", "known_errors": "Sites differ, and one guest's barriers in one host scatter by a median 60% of their mean. A missed path leaves a barrier too high. Twice as many bowed paths from another seed moved 48 barriers by a mean of 0.000 eV (0.0% of their mean size). Going from the one k-point to the mesh moved 1309 barriers of voids and vacancies by a mean of 0.05 eV (5% of their mean size), and a 3×3×3 mesh then moved 16 voids' barriers by a mean of 0.02 eV (1% of their mean size). VASP's r²SCAN, on the same structures, differed from 23 barriers by a mean of 0.005 eV (0.5% of their mean size). The test of a top's order left 13 voids' barriers unchanged, 12 of them in metallic glasses. Three more, in trial cells of nitrides, gave no comparison, as the repeat found a lower start. No larger cell was tried.", "the_host": {"cells": "3 periodic cells with no surface, chosen from four or five for a low energy and no strong Bragg peak, though so small a cell can be partly ordered or demixed. Learned potentials quenched them from the melt (NEP89, under 1 GPa, at about 7 and 30 K/ps), with springs to keep hot anions from pairing. The learned PET-MAD-S 1.6 annealed each briefly and kept whichever of 330 or more local disturbances, swaps of unlike atoms among them, lowered it, and r²SCAN relaxed it to about zero stress. Such a glass can still settle further, and a deposited film can be more porous, less pure or crystalline.", "atoms_in_a_cell": {"N": 43, "Si": 26, "W": 43}, "in_r²SCAN_without_spin": {"density_g_cm3": 10.99, "one_cell's_rough_bulk_modulus_GPa": 190, "states_at_the_Fermi_level_per_eV_and_atom": 0.27, "mean_Bader_charges_e": {"N": -1.89, "Si": 1.61, "W": 0.91}}}, "over_the_hops": {"on_W_sites": {"substitution_energy_eV": {"count": 4, "mean": {"r²SCAN": 2.8, "PBEsol": 2.5, "RPBE": 2.59}, "r²SCAN's_range": [1.39, 4.09], "r²SCAN's_standard_error": 0.73, "methods'_agreement_beyond_0.05_eV": {"on_each_member's_sign": {"agree": 4, "disagree": 0}, "on_each_pair's_order": {"agree": 5, "disagree": 0, "too_close_to_tell": 1}}}, "binding_to_the_vacancy_eV": {"count": 2, "mean": {"r²SCAN": 1.79, "PBEsol": 1.66, "RPBE": 1.73}, "r²SCAN's_range": [1.67, 1.91], "r²SCAN's_standard_error": 0.12, "methods'_agreement_beyond_0.05_eV": {"on_each_member's_sign": {"agree": 2, "disagree": 0}, "on_each_pair's_order": {"agree": 1, "disagree": 0}}}, "barrier_eV": {"count": 4, "mean": {"r²SCAN": 1.45, "PBEsol": 1.36, "RPBE": 1.31}, "r²SCAN's_range": [0.62, 1.99], "r²SCAN's_standard_error": 0.3, "methods'_agreement_beyond_0.05_eV": {"on_each_member's_sign": {"agree": 4, "disagree": 0}, "on_each_pair's_order": {"agree": 6, "disagree": 0}}}, "activation_over_the_host's_own_atom_eV": {"count": 2, "mean": {"r²SCAN": -1.65, "PBEsol": -1.49, "RPBE": -1.51}, "r²SCAN's_range": [-2.21, -1.09], "r²SCAN's_standard_error": 0.56, "methods'_agreement_beyond_0.05_eV": {"on_each_member's_sign": {"agree": 2, "disagree": 0}, "on_each_pair's_order": {"agree": 1, "disagree": 0}}}}}, "hops": [{"hop": 1, "cell": 1, "between_sites_of": "W", "no_binding": "Beside the vacancy the guest led to an arrangement that is lower for the host's own atom too, and that gain would count as binding.", "doubts": ["Some of these results are doubtful; see the notes after them."], "barrier_eV": {"r²SCAN": 1.77, "PBEsol": 1.7, "RPBE": 1.58}, "end_over_start_eV": {"r²SCAN": 1.73, "PBEsol": 1.7, "RPBE": 1.54}, "substitution_energy_eV": {"r²SCAN": 1.39, "RPBE": 1.21}, "barrier_of_the_host's_own_atom_eV": {"r²SCAN": 1.34, "PBEsol": 1.42, "RPBE": 1.16}, "vacancy's_formation_energy_with_no_guest_eV": {"PBEsol": 0.91, "RPBE": 0.62}, "log10_of_the_hop's_rate_per_s": {"100 °C": {"r²SCAN": -11.0, "PBEsol": -10.1, "RPBE": -8.5, "spread": 2.5}, "400 °C": {"r²SCAN": -0.1, "PBEsol": 0.4, "RPBE": 1.3, "spread": 1.4}}, "in_r²SCAN": {"with_no_vacancy": {"distance_from_the_site_Å": 0.7, "neighbours": {"N": {"count": 1, "shortest_Å": 2.38, "mean_Å": 2.38}, "Si": {"count": 2, "shortest_Å": 2.71, "mean_Å": 2.8}, "W": {"count": 7, "shortest_Å": 2.91, "mean_Å": 3.11}}, "charge_e": 0.53, "volume_Å³": 20.4, "moment_μB": 0.0}, "at_the_start": {"neighbours": {"N": {"count": 1, "shortest_Å": 2.49, "mean_Å": 2.49}, "Si": {"count": 2, "shortest_Å": 2.64, "mean_Å": 2.77}, "W": {"count": 6, "shortest_Å": 2.83, "mean_Å": 3.13}}, "charge_e": 0.45, "volume_Å³": 22.0, "moment_μB": 0.0, "atoms_near": "N 0.33 -2.44 -0.35; Si 1.72 1.68 1.10; W 1.34 -0.52 2.44; N -1.48 -0.37 -2.39; Si -1.37 1.38 -2.16; N -2.41 1.22 1.14; W 0.35 2.73 -1.04; W -0.66 -2.58 1.55; W 3.11 -0.81 0.12; W 2.54 1.39 -1.49; W -2.97 -0.67 1.60; Si 2.41 -0.92 -2.47"}, "at_the_top": {"neighbours": {"N": {"count": 1, "shortest_Å": 2.46, "mean_Å": 2.46}, "Si": {"count": 2, "shortest_Å": 2.67, "mean_Å": 2.79}, "W": {"count": 8, "shortest_Å": 2.86, "mean_Å": 3.16}}, "charge_e": 0.4, "volume_Å³": 21.8, "moment_μB": 0.0}, "moving_most_across_the_top": "the guest", "at_the_end": {"neighbours": {"N": {"count": 2, "shortest_Å": 2.51, "mean_Å": 2.54}, "Si": {"count": 2, "shortest_Å": 2.65, "mean_Å": 2.73}, "W": {"count": 10, "shortest_Å": 2.89, "mean_Å": 3.18}}, "charge_e": 0.38, "volume_Å³": 21.0, "moment_μB": 0.0}, "jump_Å": 2.17, "neighbours_left_behind": 5, "other_atoms_that_moved_over_1_Å": [], "band": [[0.0, 0.0], [0.3, 0.08], [0.5, 0.18], [0.8, 0.59], [1.3, 1.37], [1.9, 1.88], [2.2, 1.86]], "moved_with_spin": false, "rise_in_the_cell's_pressure_from_start_to_top_GPa": 0.58, "estimated_change_at_a_relaxed_volume_eV": {"barrier": -0.04}}, "notes_on_the_results": {"doubts": ["The end lies under 0.05 eV below the top, on the band or in the single points, so the guest may fall straight back.", "At the start, a host atom lies over 1 Å from its place in the hop of the host's own atom."]}}, {"hop": 2, "cell": 1, "between_sites_of": "W", "doubts": ["Some of these results are doubtful; see the notes after them."], "barrier_eV": {"r²SCAN": 1.99, "PBEsol": 1.93, "RPBE": 1.67}, "end_over_start_eV": {"r²SCAN": 1.81, "PBEsol": 1.87, "RPBE": 1.39}, "substitution_energy_eV": {"r²SCAN": 1.69, "PBEsol": 1.48, "RPBE": 1.65}, "binding_to_the_vacancy_eV": {"r²SCAN": 1.67, "PBEsol": 1.56, "RPBE": 1.53}, "activation_over_the_host's_own_atom_eV": {"r²SCAN": -1.09, "PBEsol": -0.92, "RPBE": -1.07}, "barrier_of_the_host's_own_atom_eV": {"r²SCAN": 1.41, "PBEsol": 1.29, "RPBE": 1.21}, "log10_of_the_hop's_rate_per_s": {"100 °C": {"r²SCAN": -13.9, "PBEsol": -13.1, "RPBE": -9.7, "spread": 4.2}, "400 °C": {"r²SCAN": -1.7, "PBEsol": -1.3, "RPBE": 0.6, "spread": 2.3}}, "in_r²SCAN": {"with_no_vacancy": {"distance_from_the_site_Å": 0.3, "neighbours": {"N": {"count": 2, "shortest_Å": 2.28, "mean_Å": 2.3}, "Si": {"count": 1, "shortest_Å": 2.82, "mean_Å": 2.82}, "W": {"count": 5, "shortest_Å": 2.94, "mean_Å": 3.08}}, "charge_e": 0.79, "volume_Å³": 21.0, "moment_μB": 0.0}, "at_the_start": {"neighbours": {"N": {"count": 1, "shortest_Å": 2.48, "mean_Å": 2.48}, "W": {"count": 5, "shortest_Å": 2.91, "mean_Å": 3.08}}, "charge_e": 0.4, "volume_Å³": 24.2, "moment_μB": 0.0, "atoms_near": "N 2.28 -0.82 0.51; N -2.23 1.14 -1.05; W -0.78 0.47 2.77; N -1.44 2.10 1.43; W 2.28 -1.39 -1.34; W 2.70 1.31 0.06; Si -2.56 -0.75 1.64; W -1.20 0.58 -2.89; N 0.01 -3.18 -0.07; Si -1.88 2.60 -0.23; Si 1.55 1.62 2.36; Si 1.26 1.48 -2.62; W -0.05 -2.54 -2.15; N 1.77 3.13 -0.01"}, "at_the_top": {"neighbours": {"N": {"count": 2, "shortest_Å": 2.42, "mean_Å": 2.52}, "Si": {"count": 1, "shortest_Å": 2.8, "mean_Å": 2.8}, "W": {"count": 4, "shortest_Å": 2.89, "mean_Å": 3.13}}, "charge_e": 0.47, "volume_Å³": 25.6, "moment_μB": 0.0, "atoms_near": "N 1.97 0.84 -1.12; N -0.42 -2.53 -0.50; Si 0.93 -2.56 0.67; W -1.07 1.22 2.39; W 1.83 -0.71 -2.16; Si -2.83 -0.07 1.29; W -0.50 -1.93 -2.59; N -2.55 1.82 -1.38; W 2.66 2.19 -0.04; Si 1.25 2.41 2.12; N -2.80 -1.81 0.95; Si -2.09 -2.77 -0.46; N -1.78 2.82 1.10"}, "moving_most_across_the_top": "the guest", "at_the_end": {"neighbours": {"N": {"count": 1, "shortest_Å": 2.28, "mean_Å": 2.28}, "Si": {"count": 4, "shortest_Å": 2.63, "mean_Å": 2.81}, "W": {"count": 4, "shortest_Å": 2.72, "mean_Å": 3.14}}, "charge_e": 0.42, "volume_Å³": 23.3, "moment_μB": 0.0}, "jump_Å": 2.22, "neighbours_left_behind": 2, "other_atoms_that_moved_over_1_Å": ["N 1.4"], "band": [[0.0, 0.0], [0.1, 0.18], [0.2, 1.11], [0.3, 1.49], [0.6, 1.86], [0.9, 1.89], [1.4, 1.7], [1.5, 1.06], [1.8, 1.38], [2.0, 1.79], [2.2, 1.77]], "band's_warnings": ["neb_end_point"], "other_bands'_tops_eV": ["2.04 (unfinished)"], "moved_with_spin": false, "rise_in_the_cell's_pressure_from_start_to_top_GPa": 1.88, "estimated_change_at_a_relaxed_volume_eV": {"barrier": -0.12}}, "notes_on_the_results": {"doubts": ["At the start, a host atom lies over 1 Å from its place in the hop of the host's own atom."]}}, {"hop": 3, "cell": 2, "between_sites_of": "W", "barrier_eV": {"r²SCAN": 0.62, "PBEsol": 0.46, "RPBE": 0.58}, "end_over_start_eV": {"r²SCAN": 0.49, "PBEsol": 0.36, "RPBE": 0.55}, "substitution_energy_eV": {"r²SCAN": 4.05, "PBEsol": 3.69, "RPBE": 3.68}, "binding_to_the_vacancy_eV": {"r²SCAN": 1.91, "PBEsol": 1.76, "RPBE": 1.93}, "activation_over_the_host's_own_atom_eV": {"r²SCAN": -2.21, "PBEsol": -2.06, "RPBE": -1.95}, "barrier_of_the_host's_own_atom_eV": {"r²SCAN": 0.93, "PBEsol": 0.76, "RPBE": 0.6}, "vacancy's_formation_energy_with_no_guest_eV": {"r²SCAN": 1.03, "PBEsol": 1.45, "RPBE": 1.05}, "log10_of_the_hop's_rate_per_s": {"100 °C": {"r²SCAN": 4.5, "PBEsol": 6.6, "RPBE": 5.1, "spread": 2.1}, "400 °C": {"r²SCAN": 8.5, "PBEsol": 9.7, "RPBE": 8.8, "spread": 1.2}}, "in_r²SCAN": {"with_no_vacancy": {"distance_from_the_site_Å": 0.3, "neighbours": {"N": {"count": 1, "shortest_Å": 2.6, "mean_Å": 2.6}, "Si": {"count": 3, "shortest_Å": 2.6, "mean_Å": 2.75}, "W": {"count": 10, "shortest_Å": 2.71, "mean_Å": 3.18}}, "charge_e": 0.35, "volume_Å³": 19.2, "moment_μB": 0.0}, "at_the_start": {"neighbours": {"N": {"count": 1, "shortest_Å": 2.54, "mean_Å": 2.54}, "Si": {"count": 3, "shortest_Å": 2.72, "mean_Å": 2.8}, "W": {"count": 6, "shortest_Å": 2.91, "mean_Å": 3.02}}, "charge_e": 0.1, "volume_Å³": 21.8, "moment_μB": 0.0}, "at_the_top": {"neighbours": {"Si": {"count": 1, "shortest_Å": 2.66, "mean_Å": 2.66}, "W": {"count": 6, "shortest_Å": 2.82, "mean_Å": 3.02}}, "charge_e": 0.24, "volume_Å³": 21.7, "moment_μB": 0.0}, "moving_most_across_the_top": "the guest", "at_the_end": {"neighbours": {"N": {"count": 1, "shortest_Å": 2.62, "mean_Å": 2.62}, "Si": {"count": 2, "shortest_Å": 2.65, "mean_Å": 2.8}, "W": {"count": 7, "shortest_Å": 2.85, "mean_Å": 3.07}}, "charge_e": 0.13, "volume_Å³": 22.4, "moment_μB": 0.0}, "jump_Å": 1.3, "neighbours_left_behind": 5, "other_atoms_that_moved_over_1_Å": ["Si 1.0"], "band": [[0.0, 0.0], [0.0, 0.05], [0.1, 0.18], [0.3, 0.35], [0.7, 0.65], [0.9, 0.68], [1.1, 0.66], [1.3, 0.64], [1.3, 0.61]], "moved_with_spin": false, "rise_in_the_cell's_pressure_from_start_to_top_GPa": -0.33, "estimated_change_at_a_relaxed_volume_eV": {"barrier": 0.03}}}, {"hop": 4, "cell": 3, "between_sites_of": "W", "no_binding": "The guest's places with and without the vacancy are 1.3 Å apart, so the difference between two sites might count as binding.", "doubts": ["Some of these results are doubtful; see the notes after them."], "barrier_eV": {"r²SCAN": 1.41, "PBEsol": 1.34, "RPBE": 1.41}, "end_over_start_eV": {"r²SCAN": 0.23, "PBEsol": 0.15, "RPBE": 0.27}, "substitution_energy_eV": {"r²SCAN": 4.09, "PBEsol": 3.77, "RPBE": 3.82}, "barrier_of_the_host's_own_atom_eV": {"r²SCAN": 2.19, "PBEsol": 2.25, "RPBE": 2.16}, "log10_of_the_hop's_rate_per_s": {"100 °C": {"r²SCAN": -6.1, "PBEsol": -5.2, "RPBE": -6.1, "spread": 0.9}, "400 °C": {"r²SCAN": 2.6, "PBEsol": 3.1, "RPBE": 2.6, "spread": 0.5}}, "in_r²SCAN": {"with_no_vacancy": {"distance_from_the_site_Å": 0.3, "neighbours": {"N": {"count": 1, "shortest_Å": 2.26, "mean_Å": 2.26}, "Si": {"count": 2, "shortest_Å": 2.73, "mean_Å": 2.83}, "W": {"count": 7, "shortest_Å": 2.74, "mean_Å": 2.99}}, "charge_e": 0.41, "volume_Å³": 19.1, "moment_μB": 0.0}, "at_the_start": {"neighbours": {"N": {"count": 2, "shortest_Å": 2.35, "mean_Å": 2.49}, "Si": {"count": 2, "shortest_Å": 2.76, "mean_Å": 2.78}, "W": {"count": 5, "shortest_Å": 2.81, "mean_Å": 3.11}}, "charge_e": 0.61, "volume_Å³": 21.2, "moment_μB": 0.0}, "at_the_top": {"neighbours": {"N": {"count": 1, "shortest_Å": 2.21, "mean_Å": 2.21}, "Si": {"count": 2, "shortest_Å": 2.47, "mean_Å": 2.71}, "W": {"count": 2, "shortest_Å": 2.65, "mean_Å": 2.76}}, "charge_e": 0.62, "volume_Å³": 21.7, "moment_μB": 0.0}, "moving_most_across_the_top": "the guest", "at_the_end": {"neighbours": {"N": {"count": 2, "shortest_Å": 2.3, "mean_Å": 2.42}, "Si": {"count": 1, "shortest_Å": 2.61, "mean_Å": 2.61}, "W": {"count": 5, "shortest_Å": 2.82, "mean_Å": 3.2}}, "charge_e": 0.97, "volume_Å³": 19.7, "moment_μB": 0.0}, "jump_Å": 2.02, "neighbours_left_behind": 5, "other_atoms_that_moved_over_1_Å": ["Si 2.0", "Si 1.3"], "band": [[0.0, 0.0], [0.2, 0.14], [0.4, 0.98], [0.7, 0.98], [0.7, 0.95], [0.7, 1.12], [0.9, 1.53], [1.4, 1.17], [1.9, 0.65], [2.0, 0.32], [2.0, 0.19]], "moved_with_spin": false, "rise_in_the_cell's_pressure_from_start_to_top_GPa": -0.04, "estimated_change_at_a_relaxed_volume_eV": {"barrier": 0.0}}, "notes_on_the_results": {"doubts": ["At the start, a host atom lies over 1 Å from its place in the hop of the host's own atom."]}}], "run_times": ["r²SCAN relaxations and elastic bands in our DFT code, for a hop into a vacancy, 4 runs (111 atoms): 34 to 45 s each on one H200.", "searches for lower electronic states, and single points in r²SCAN, PBEsol and RPBE, in our DFT code, 6 runs (111 to 112 atoms): 32 to 93 s each on one H200.", "a search for paths on the learned potential PET-MAD-S 1.6, 4 runs (111 atoms): 88 to 866 s each on 4 vCPUs (AMD EPYC).", "r²SCAN relaxations and elastic bands in our DFT code, for a hop into a vacancy, 4 runs (111 atoms): 32 to 99 s each on one H100.", "searches for lower electronic states, and single points in r²SCAN, PBEsol and RPBE, in our DFT code, 9 runs (111 to 112 atoms): 30 to 95 s each on one H100.", "r²SCAN relaxations in our DFT code, of a guest on the host's site, 4 runs (112 atoms): 153 to 289 s each on 8 vCPUs (AMD EPYC 9755, Intel Xeon 6975P-C).", "r²SCAN relaxation of an element's crystal in our DFT code, 2 runs (1 to 2 atoms): 9 to 18 s each on 8 vCPUs (AMD EPYC).", "PBEsol relaxation of an element's crystal in our DFT code, 2 runs (1 to 2 atoms): 7 to 12 s each on 8 vCPUs (AMD EPYC).", "RPBE relaxation of an element's crystal in our DFT code, 2 runs (1 to 2 atoms): 8 to 13 s each on 8 vCPUs (AMD EPYC)."]}